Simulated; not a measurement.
{"formula": "Zr3Co2Cu3", "space_group": "P-62m", "property": "magnetic ground state among collinear orders", "method": {"name": "r²SCAN", "program": "dft", "known_error": "On metals of V to Ni other than oxides and halides in our tests, it told rightly whether a magnet has a net moment or is an antiferromagnet in 82 of 96, made strong magnets' net moments 14% too large on average, and gave moments to 13 of 22 that have no magnetic order. Its competing phases and elements may have used any of our builds. Put on one zero, their energies agreed within 0.13 meV per atom in nine of ten, but about one magnetic run in fifty ended in another state."}, "notes": ["The moments are spins alone, and a site's is that within a sphere whose radius is about 0.4 of its atom's shortest bond.", "r²SCAN puts the magnetic metals Cr, Fe and Co too low in energy beside many of their compounds, so one that has been made can seem unstable, most of all where that element is among its competing phases.", "Plain r²SCAN's moments in the antiferromagnetic metals that we tested were about right where the measured ones are large, but 1 to 2 μB too high where those are about 2 μB or less. Plain r²SCAN also gives moments, small or large, to many metals that have no magnetic order."], "caution": "Some of these results are doubtful; see the notes after them.", "values": {"magnetic_order": "antiferromagnetic", "kind_of_order_is_decided_in_this_method": false, "net_moment_μB_per_formula_unit": 0.0, "site_moments_μB": {"Zr": [0.1, -0.1, 0.0], "Co": [0.72, -0.72]}, "list_of_orders": [{"order": "parallel spins", "energy_meV_per_magnetic_atom": 0}, {"order": "the ground state's order (spins opposed in 1/3 of the Co–Co pairs at 3.84 Å)", "energy_meV_per_magnetic_atom": 2.3}, {"order": "spins opposed in 2/3 of the Co–Co pairs at 3.84 Å", "energy_meV_per_magnetic_atom": 7.1}, {"order": "spins opposed in all of the Co–Co pairs at 3.84 Å", "energy_meV_per_magnetic_atom": 12.0}]}, "structure": {"cell": {"a": 6.682, "c": 3.243}, "sites": [["Zr", "3f", 0.408, 0, 0], ["Co", "2d", "1/3", "2/3", 0.5], ["Cu", "3g", 0.7749, 0, 0.5]], "relaxed_in": "r²SCAN", "starting_structure": "a calculated one from the Alexandria database"}, "ground_state": {"method": "r²SCAN", "program": "dft", "energy_above_hull_meV_per_atom": 116}, "notes_on_the_results": {"notes": ["By their coarse meshes of k-points, the list's energies can be several meV off.", "The magnetic order is undecided, since the lowest states are too close to rank with confidence. One of them has a net moment of 1.1 μB per formula unit, and the values are for another. Spins are parallel out to 3.24 Å, and opposed in 1/3 of the Co–Co pairs at 3.86 Å and in 1/3 at 5.04 Å. The spins form (100) layers 1.9 to 3.9 Å apart, two up and two down.", "This is the lowest state found from 11 collinear starts. The list's distances and energies, per Co, are from rougher runs with fewer k-points, on the structure relaxed from parallel spins. With the two compared states relaxed and with the full k-points, this state lies 1.3 meV per Co below parallel spins. The list leaves out the state without moments, which lies at +15.4."]}}